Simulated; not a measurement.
{"formula": "Te2Se", "space_group": "Pnnm", "property": "effective masses", "method": {"name": "r²SCAN+rVV10 without spin–orbit coupling or phonons, as the bare bands' conductivity masses, averaged over each edge's carriers at 300 K", "program": "The DFT code and BoltzTraP2 26.3.1", "known_error": "Our tests don't cover masses that fail their checks, or that are from a gap under 0.1 eV."}, "notes": ["The remaining notes are on the crystal's structure and ground state.", "The ground state's two gaps alone don't show whether spin–orbit coupling has inverted the bands.", "With spin–orbit coupling a gap in r²SCAN+rVV10 is usually too narrow, unless the bands are inverted, so it needn't be nearer the real one than the gap without."], "caution": "Some of these results are doubtful; see the notes after them.", "values": {"electron_mass_mₑ": null, "hole_mass_mₑ": null}, "structure": {"cell": {"a": 5.036, "b": 9.794, "c": 3.962}, "sites": [["Te", "4g", 0.1618, 0.3868, 0], ["Se", "2a", 0, 0, 0]], "relaxed_in": "r²SCAN+rVV10", "starting_structure": "a calculated one from the Alexandria database"}, "ground_state": {"method": "r²SCAN+rVV10", "program": "dft", "energy_above_hull_meV_per_atom": 112, "magnetic_order": "none"}, "notes_on_the_results": {"notes": ["Carrier masses, by BoltzTraP2 on the DFT code's bands in r²SCAN+rVV10 without spin–orbit coupling, whose gap is 0.31 eV. They are averaged over the carriers in all of a band edge's valleys at 300 K, with one relaxation time. Below, k is in the reciprocal axes of the conventional cell. The figures in these notes are only a guide, and aren't given as values.", "Electrons, whose edge lies at a point near k = (0.21, 0, 0.18): 0.19 mₑ along c, 0.29 along a and 0.36 along b, with a harmonic mean of 0.26. Within the layers the mass runs from 0.19 mₑ along c to 0.29 along a, with a harmonic mean of 0.23. Their band comes within 0.02 eV of that edge at a point near k = (0.5, 0.5, 0.23). Their density-of-states mass, with all bands and valleys, is 1.05 mₑ. At the edge's own wavevector, the next band lies 0.75 eV higher. Among the states within 0.1 eV of the edge, that vertical distance falls to zero.", "Holes, whose edge lies at Γ: 0.078 mₑ along c, 0.20 along a and 0.95 along b, with a harmonic mean of 0.16. Within the layers the mass runs from 0.078 mₑ along c to 0.20 along a, with a harmonic mean of 0.11. Their density-of-states mass, with all bands and valleys, is 0.24 mₑ. At the edge's own wavevector, the next band lies 0.63 eV lower. Among the states within 0.1 eV of the edge, that vertical distance falls to about 0.45 eV.", "The interpolation failed our checks on a uniform k-mesh of 252 points, so these masses are from one of 1,980, with any finer points near the band edges.", "These masses aren't settled, since they fail our usual checks: an interpolated band edge lies 18 meV from the calculated one.", "The remaining notes are on the crystal's structure and ground state.", "The crystal lies 112 meV per atom above another structure of this formula, one from our own calculations in space group C2, whose strongest bonds, judged by their lengths, form chains.", "In r²SCAN+rVV10, a gap as narrow as this crystal's is often half the real one, or less."]}, "run_times": {"this_property": ["r²SCAN+rVV10 single point with band energies, 5 runs (6 atoms, 126 k-points): from 5 s (bands at 1 k-point) to 12 s (bands at 56 k-points) on 4 vCPUs (AMD EPYC), summing to 43 s.", "r²SCAN+rVV10 single point with band energies, 23 runs (6 atoms, 126 k-points): from 6 s (bands at 150 k-points) to 41 s (bands at 1,846 k-points) on 16 vCPUs (AMD EPYC), summing to 6.9 min.", "BoltzTraP2, band interpolation and Boltzmann transport (6 atoms, 4 bands, 814 irreducible k-points): 25 s on 4 vCPUs (AMD EPYC).", "BoltzTraP2, band interpolation and Boltzmann transport, 2 runs (6 atoms, 4 bands): 2.7 min (2,365 irreducible k-points) and 18 min (4,500 irreducible k-points) on 32 vCPUs.", "Together these used 13 vCPU-hours."]}}